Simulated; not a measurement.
{"formula": "Sr4BiNTe", "space_group": "I4mm", "property": "large polarons", "method": {"name": "r²SCAN+rVV10, by Fröhlich's model and Feynman's solution of it, from the band masses, the Born charges and the vibrations at Γ, with the response to a field in r²SCAN", "program": "dft", "known_error": "In our tests on six simple semiconductors and halides, the electrons' coupling lay within 20% of the value that follows from measurements in five (listed by Devreese, arXiv:cond-mat/0004497) and was half of it in CuCl (whose measured phonon we took from memory), and holes, edges of d or f bands and compounds of Pb, Bi or Po weren't tested."}, "notes": ["Spin–orbit coupling is left out. Where an edge is made of the levels of Bi or Te, other than s levels, it can change that carrier's mass severalfold, and the other values change with the mass.", "Masses are in electron masses, at the polar phonons' energy from each band edge, and α is the Fröhlich coupling. The model leaves out short-range forces, which can trap a carrier whatever its α.", "Here k is in the reciprocal vectors of the cell that is given.", "The remaining notes are on the crystal's structure and ground state.", "Without spin–orbit coupling, the gap in r²SCAN+rVV10 of a compound of Pb, Bi or Po can be far wider than the real one, as it is in PbTe and Bi₂Te₃.", "With spin–orbit coupling a gap in r²SCAN+rVV10 is usually too narrow, so it needn't be nearer the real one than the gap without."], "caution": "Some of these results are doubtful; see the notes after them.", "values": {"electron_frohlich_coupling": 1.13, "electron_polaron_binding_meV": 30, "electron_polaron_mass_m_e": 0.39, "hole_frohlich_coupling": 1.64, "hole_polaron_binding_meV": 44, "hole_polaron_mass_m_e": 0.99, "mean_longitudinal_polar_phonon_meV": 26}, "structure": {"cell": {"a": 5.073, "c": 17.073}, "sites": [["Sr", "2a", 0, 0, 0], ["Sr", "2a", 0, 0, 0.3198], ["Sr", "4b", 0, 0.5, 0.1603], ["Bi", "2a", 0, 0, 0.8003], ["N", "2a", 0, 0, 0.1457], ["Te", "2a", 0, 0, 0.5173]], "relaxed_in": "r²SCAN+rVV10", "starting_structure": "a calculated one, made by putting other elements into a structure from the Materials Project or the Crystallography Open Database and relaxing it with the learned potential PET-OMat"}, "ground_state": {"method": "r²SCAN+rVV10", "program": "dft", "energy_above_hull_meV_per_atom": 31, "magnetic_order": "none"}, "notes_on_the_results": {"notes": ["ε∞ is 7.22 and ε₀ is 17.5, and 1/ε∞ − 1/ε₀, as a mean over directions, is 0.0812. The longitudinal polar modes that screen most lie between 13 and 46 meV. One mean stands for them only roughly.", "Electrons, at the zone-boundary point k = (0, 0, 1): the conductivity mass is 0.31, and α uses ⟨√m⟩² = 0.34. Summed over the polar modes, α is 1.13, and with a mean phonon of 26 meV the length √(ħ/2mω) is 20.6 Å. The polaron is bound by 30.0 meV, and its mass is 0.39. With the band's anisotropy, the coupling is taken to add to the polaron's mass as α = 1.26 would in a round band. By direction and band, the masses run from about 0.23 to 0.90 or more, so one mass stands for them only roughly.", "Holes, at Γ: the conductivity mass is 0.71, and α uses ⟨√m⟩² = 0.72, over 2 bands. Summed over the polar modes, α is 1.64, and with a mean phonon of 26 meV the length √(ħ/2mω) is 14.2 Å. The polaron is bound by 44.0 meV, and its mass is 0.99. The bands' mixing, which is left out, would make the polaron heavier. By direction and band, the masses run from about 0.38 to 1.5 or more, so one mass stands for them only roughly.", "With so narrow a calculated gap, ε∞ and a light band's mass can be far off, and the polarons' values with them."]}, "run_times": {"this_property": ["r²SCAN+rVV10 finite-difference Γ-point phonons with their ground state (7 atoms, 100 k-points): 30 s on 16 vCPUs (Intel Xeon 6975P-C).", "r²SCAN DFPT permittivity and Born charges with their ground state (7 atoms, 100 k-points, further k-points of its own for the field's response): 25 s on 16 vCPUs (AMD EPYC).", "r²SCAN+rVV10 single point with band energies, 2 runs (7 atoms, 100 k-points, bands at 49 k-points): 19 s each on 4 vCPUs (Intel Xeon).", "Together these used 17 vCPU-minutes."]}}